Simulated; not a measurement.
{"formula": "PbO2", "space_group": "P4_2/mnm", "property": "surface energy and work function", "of": {"face": "(1 0 0)", "termination": "O, with Pb at 0.96 Å beneath it as cut"}, "method": {"name": "r²SCAN on a slab", "program": "dft", "known_error": "In our r²SCAN tests, work functions were 0.2 eV too low on average and up to 0.7 (37 faces of 16 crystals), and five elements' mean surface energies within 21% of measurement; compounds' are untested."}, "notes": ["The surface stress is rough: in our test on one face of a metal, it went from 0.8 to 1.9 N/m with the mesh and the thickness.", "The cut breaks 11.8 Pb–O (2.17 Å) bonds per nm², for the two new faces together.", "The slab is bare and stoichiometric. A learned potential (PET-OMat) chose its cut and starting positions, from which r²SCAN relaxed it. A reconstruction may have been missed, and no other thickness was tried.", "The values leave out spin–orbit coupling."], "caution": "Some of these results are doubtful; see the notes after them.", "values": {"surface_energy_J_per_m2": 0.95, "work_function_eV": null, "tensile_surface_stress_averaged_over_directions_N_per_m": 1.7, "outer_atoms_move_out_from_slab_middle_A": {"O": 0.13}}, "structure": {"cell": {"a": 4.985, "c": 3.405}, "sites": [["Pb", "2a", 0, 0, 0], ["O", "4f", 0.3073, 0.3073, 0]], "relaxed_in": "r²SCAN", "starting_structure": "a measured one from the Crystallography Open Database", "slab": {"atoms": 18, "thickness_A": 15.0, "surface_cell": {"a": 3.4, "b": 4.98, "gamma": 90.0}}}, "ground_state": {"method": "r²SCAN", "program": "dft", "energy_above_hull_meV_per_atom": 0, "magnetic_order": "none"}, "notes_on_the_results": {"notes": ["The crystal has next to no gap, but the slab has one of 0.30 eV, and its Fermi level is taken at the middle of that. So its levels are unreliable, and aren't given as values.", "The remaining notes are on the crystal's structure and ground state.", "The ground state's bands, in r²SCAN, touch or overlap only slightly, and that functional can close a real gap."]}, "run_times": {"this_property": ["The learned potential PET-OMat, first guess at the structure, which DFT may not use (6 atoms): 11 s on 4 vCPUs (Intel Xeon).", "The learned potential PET-OMat, screening and relaxations of candidate slabs, 3 runs (at most 112 atoms): from 25 s (1 face) to 3.7 min (13 faces) on 16 vCPUs (AMD EPYC), summing to 4.5 min.", "r²SCAN relaxation in a fixed cell, 3 runs (cell with vacuum): from 66 s (24 atoms, 66 k-points, 4 steps) to 10 min (30 atoms, 48 k-points, 14 steps) on 16 vCPUs, summing to 13 min.", "r²SCAN single point, 3 runs (cell with vacuum): from 32 s (18 atoms, 176 k-points) to 75 s (30 atoms, 99 k-points) on 16 vCPUs, summing to 2.4 min.", "r²SCAN single point, 3 runs (6 atoms): from 16 s (2,288 k-points) to 71 s (2,376 k-points) on 4 vCPUs, summing to 2.0 min.", "r²SCAN single point with band energies, 2 runs (cell with vacuum): 45 s (18 atoms, 176 k-points, bands at 37 k-points) and 45 s (24 atoms, 128 k-points, bands at 28 k-points) on 16 vCPUs (AMD EPYC).", "Together these used 5.9 vCPU-hours.", "These runs were for 3 cuts of its faces together."]}}